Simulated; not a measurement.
{"formula": "CdGeP2", "space_group": "I-42d", "property": "an insulator's gap by GW with its levels iterated, and r²SCAN's screening held", "method": {"name": "evGW₀, starting from the crystal as relaxed in r²SCAN", "program": "VASP 6.6.1; our DFT code", "as_run": ["evGW₀, by VASP on top of our DFT code's G₀W₀, on the structure that r²SCAN relaxed in our DFT code, without spin–orbit coupling or phonons. The levels in G are iterated, while the orbitals and the screening stay r²SCAN's."], "by_quantity": ["band gap, least direct gap: evGW₀"], "in_general": "The quasiparticle levels are put back into the Green's function until they reproduce themselves, while the orbitals and the screening stay r²SCAN's. That suits s and p semiconductors, and fails where r²SCAN's bands are poor. Spin–orbit coupling and phonons are left out. On nine simple solids it missed measured gaps, with phonons' effect removed, by 0.1 eV on average and 0.4 at worst. Our DFT code calculates the first step and VASP the further cycles. Our own scripts extrapolate the first step in plane waves and k-points, add the cycles' change, and interpolate onto denser bands."}, "notes": ["evGW₀, by VASP on top of our DFT code's G₀W₀, on the structure that r²SCAN relaxed in our DFT code, without spin–orbit coupling or phonons. The levels in G are iterated, while the orbitals and the screening stay r²SCAN's."], "structure": {"cell": {"a": 5.76, "c": 10.828}, "sites": [["Cd", "4a", 0, 0, 0], ["Ge", "4b", 0, 0, 0.5], ["P", "8d", 0.2834, 0.25, 0.125]], "relaxed_in": "r²SCAN", "starting_structure": "a measured one from the Crystallography Open Database"}, "values": {"band_gap_by_evGW₀_in_eV": 1.73, "least_direct_gap_by_evGW₀_in_eV": 1.73}, "notes_on_the_results": {"notes": ["Band gap by evGW₀: 1.73 eV, direct, at Γ.", "Between the two edge states r²SCAN gives a gap of 1.25 eV, one step of GW from it gives 1.65 and evGW₀ gives 1.73.", "One step keeps only the share Z of the correction, 0.76 at the top and 0.78 at the bottom, and iterating the levels restores part of the rest.", "Convergence: the first step is our DFT code's, extrapolated in its k-mesh and basis, with a remainder that is fitted to higher cutoffs in small cells. What the cycles add to it is VASP's, on 16 k-points with the screening cut off at 100 eV. The numerical error is about ±0.08 eV, its largest part from the first step's extrapolations."], "on_the_method": {"caveats": ["The numerical error is about ±0.08 eV, its largest part from the first step's extrapolations."], "uncertainty_of_the_calculation": {"band gap": "0.08 eV"}}}, "run_times": {"this_calculation": ["Our DFT code, G₀W₀@r²SCAN quasiparticle energies with their ground state, 5 runs (8 atoms): from 14 s (4 k-points, 452 bands, 100 eV screening cutoff) to 12 min (4 k-points, 1,754 bands, 260 eV screening cutoff) on 4 vCPUs (AMD EPYC), summing to 16 min.", "Our DFT code, G₀W₀@r²SCAN quasiparticle energies with their ground state (8 atoms, 4×4×4 k-mesh, 452 bands, 100 eV screening cutoff): 3.9 min on 16 vCPUs (Intel Xeon).", "Our DFT code, r²SCAN single point with band energies (8 atoms, 75 k-points, bands at 8 k-points): 7 s on 4 vCPUs (Intel Xeon)."]}}